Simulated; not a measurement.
{"material": "Mg on InAlP₂(110)", "family": "semiconductors under one contact", "design": {"semiconductor": "InAlP2", "face": "(110)", "contact": "Mg"}, "name": "Mg on InAlP₂(110)", "semiconductor": "InAlP2", "semiconductor_face": "(110)", "contact": "Mg", "contact_structure": "hcp", "contact_space_group": "P6_3/mmc", "spin": "none, so any magnetic order is left out", "terminating_element": null, "segregated_element": null, "method": "Periodic cells of alternating semiconductor and contact, each with two interfaces and its own orientation of the contact, which takes the strain. The learned potential PET-MAD chose each cell's endings and arrangement. Our DFT code then relaxed all but the semiconductor's middle in r²SCAN (PAW, 480 eV). A barrier joins r²SCAN's Fermi level to the bulk's HSE06 band edges through the electrostatic potential in that middle, with spin–orbit coupling in the valence edge. It and the interface energy are means of the cell's two interfaces. The interface energy is against the bulk semiconductor and the strained contact, whose strain energy is the learned potential's, at the chemical potentials given, which are in the middle of any range that is left free, and against the pure element for any added atoms. That with no reservoir has each cell at the potentials that favour it least, of those that the two crystals allow with the difference between the two mixed elements held as given. A relaxation has settled once its forces are under 0.12 eV/Å and the next step promises under 0.03 eV, or once they are under 0.35 eV/Å and two steps have gained under 0.03 eV.", "check_against_measurements": {"summary": "The calculated electron barriers were compared with 84 published values, for cleanly laid metals and a few silicides on 16 semiconductors, and their difference between two semiconductors under one contact was 0.42 eV off (root mean square), or 0.38 eV without two partly finished cases. Diamond, SiC, GaN and ZnO were then set aside, as their barriers had been 0.6 to 1.2 eV off in separate checks of changing the contact, and on the other eleven it was 0.30 eV off, against 0.58 eV for predicting none, with barriers that were 0.16 eV too low on average, and nearly 0.4 eV on ZnS, ZnTe and CdTe. The difference between two contacts on one III–V crystal was worse than predicting none, and so was that between two nitrides or other such compounds on Si or Ge. On Ge, counting a later comparison, six of the seven contacts that were calculated under 0.35 eV measure 0.49 to 0.60. The ordered alloys, InAs, GaSb, AlSb, AlP, BP, BAs, BeTe, CdSe, the polar faces of CdS, compound contacts on any of these but Si and Ge, hole barriers, interface energies and the effect of changing the face are unchecked.", "properties": {"electron barrier": {"bar": "missed, with an error in a change of 0.42 eV, against a bar of 0.40 and 1.50 for predicting no change, once two partly finished cases are counted", "least_change_taken_as_resolved": "0.45 eV"}}, "failed": {"a barrier's change between two contacts on one III–V crystal": "an error in a change of 0.22 eV, against a bar of 0.40 and 0.17 for predicting no change", "a barrier's change between two nitrides or other such compounds on Si or Ge": "an error in a change of 0.36 eV, against a bar of 0.40 and 0.26 for predicting no change"}}, "notes": ["every interface is clean and at 0 K; the search lets the outer 3 to 4 Å of each crystal mix, which for a reactive metal can take up most or all of the contact, as that may be only 11 Å thick", "the search is short and can miss the lowest arrangement, and the barriers have no image lowering or band bending", "the k-mesh is shifted to leave out the zone's centre, so states at a band's very edge aren't sampled; a negative barrier means that the Fermi level lies in the band, and its size is rough", "VASP supplied the band edges' small steps from the k-mesh to the true extrema, and the spin–orbit shift", "the two mixed elements' chemical potentials differ as the energies of formation of InP and AlP do, or as nearly as the contact allows", "InAlP₂ is an ordered crystal, which stands for the alloy with equal parts"], "caution": "Some of these results are doubtful; see the notes after them.", "electron_barrier_eV": 0.68, "hole_barrier_eV": 1.55, "hse06_band_gap_eV": 2.23, "interface_energy_J_per_m2": -0.73, "interface_energy_with_no_reservoir_J_per_m2": -0.44, "values_are": "means over the cells", "cells_without_a_result": 0, "barrier_standard_error_eV": 0.14, "barrier_standard_error_is": "from the 0.14 eV by which such a contact's cells usually scatter", "chemical_potentials_against_the_elements_eV": {"In": -0.36, "Al": -1.1, "P": -0.36, "Mg": 0.0}, "cells": [{"contact_face": "(0001)", "contact_strains_percent": [3.3, -5.4], "area_angstrom2": 68.5, "formula": "Al18In17Mg45P42", "electron_barrier_eV": 0.68, "hole_barrier_eV": 1.55, "interface_energy_J_per_m2": -0.73, "rough_electron_barriers_at_the_semiconductors_upper_and_lower_faces_from_the_field_in_its_middle_eV": [0.82, 0.54], "k_mesh": [6, 2, 1], "largest_force_eV_per_angstrom": 0.079, "relaxation_settled": true, "thickest_mixed_layer_angstrom": 3.0, "contact_atoms": 45, "contact_atoms_over_3.6_angstrom_from_the_semiconductors": 17, "structure_from_the_learned_potential": {"lattice_angstrom": [[0.0, 5.692, 0.0], [-12.035, 0.0, 0.0], [4.226, 0.974, 39.906]], "species": ["Mg", "Mg", "Mg", "Mg", "Mg", "Mg", "Mg", "Mg", "Mg", "P", "P", "Mg", "Mg", "Mg", "Mg", "Mg", "In", "P", "P", "Mg", "Mg", "P", "P", "P", "P", "Al", "Al", "Al", "In", "In", "In", "P", "P", "P", "Al", "P", "Al", "P", "Al", "P", "In", "In", "In", "P", "P", "P", "Al", "P", "Al", "P", "Al", "P", "In", "In", "In", "P", "P", "P", "Al", "P", "Al", "P", "Al", "P", "In", "In", "In", "P", "P", "P", "Al", "P", "Al", "P", "Al", "P", "P", "P", "P", "In", "In", "In", "Al", "Al", "Al", "P", "P", "P", "Mg", "P", "Mg", "P", "P", "Mg", "Mg", "Mg", "Mg", "P", "Mg", "Mg", "Mg", "In", "Mg", "Mg", "Mg", "Mg", "Mg", "Mg", "Mg", "Mg", "Mg", "Mg", "Mg", "Mg", "Mg", "Mg", "Mg", "Mg", "Mg", "Mg", "Mg", "Mg"], "cartesian_positions_angstrom": [[-7.898, 4.356, -17.411], [-10.866, 3.997, -16.831], [-3.249, 0.895, -16.568], [-9.389, 1.307, -16.937], [-2.022, 3.722, -16.218], [-5.124, 4.244, -16.247], [-6.308, 1.5, -17.075], [-0.211, 0.677, -15.753], [-7.86, 3.131, -14.724], [-2.126, 1.841, -14.322], [-10.002, 1.721, -14.323], [-11.994, 3.356, -14.165], [-4.598, 0.673, -13.961], [-7.638, 0.274, -14.431], [-1.84, 5.791, -12.535], [-10.169, 5.759, -12.48], [-5.938, 2.73, -12.339], [-4.096, 4.63, -12.088], [-7.92, 4.554, -12.196], [-2.266, 2.957, -11.945], [-9.802, 2.913, -11.938], [0.001, 4.237, -11.794], [-2.016, 1.271, -10.096], [-6.017, 1.436, -10.072], [-9.995, 1.238, -10.093], [-4.088, 5.734, -10.0], [-7.917, 5.709, -10.054], [-0.003, 5.676, -9.878], [-2.035, 2.838, -8.033], [-9.987, 2.834, -8.035], [-6.019, 2.865, -7.999], [-4.02, 4.408, -8.026], [-8.008, 4.414, -8.051], [0.008, 4.336, -7.963], [-8.024, 0.0, -6.018], [-10.03, 1.294, -6.018], [-4.012, 0.0, -6.018], [-6.018, 1.294, -6.018], [-12.035, 0.0, -6.018], [-2.006, 1.294, -6.018], [-10.03, 2.846, -4.012], [-6.018, 2.846, -4.012], [-2.006, 2.846, -4.012], [-8.024, 4.398, -4.012], [-4.012, 4.398, -4.012], [-12.035, 4.398, -4.012], [-8.024, 0.0, -2.006], [-10.03, 1.294, -2.006], [-4.012, 0.0, -2.006], [-6.018, 1.294, -2.006], [-12.035, 0.0, -2.006], [-2.006, 1.294, -2.006], [-10.03, 2.846, 0.0], [-6.018, 2.846, 0.0], [-2.006, 2.846, 0.0], [-8.024, 4.398, 0.0], [-4.012, 4.398, 0.0], [-12.035, 4.398, 0.0], [-8.024, 0.0, 2.006], [-10.03, 1.294, 2.006], [-4.012, 0.0, 2.006], [-6.018, 1.294, 2.006], [-12.035, 0.0, 2.006], [-2.006, 1.294, 2.006], [-10.03, 2.846, 4.012], [-6.018, 2.846, 4.012], [-2.006, 2.846, 4.012], [-8.024, 4.398, 4.012], [-4.012, 4.398, 4.012], [-12.035, 4.398, 4.012], [-8.024, 0.0, 6.018], [-10.03, 1.294, 6.018], [-4.012, 0.0, 6.018], [-6.018, 1.294, 6.018], [-12.035, 0.0, 6.018], [-2.006, 1.294, 6.018], [-8.017, 4.375, 7.984], [-0.006, 4.365, 7.99], [-4.027, 4.398, 8.022], [-10.023, 2.83, 8.038], [-2.027, 2.849, 8.024], [-6.021, 2.83, 8.051], [-0.015, 5.698, 9.934], [-7.999, 5.683, 9.948], [-4.05, 5.733, 9.985], [-10.031, 1.252, 10.069], [-2.018, 1.312, 10.101], [-6.033, 1.357, 10.16], [-10.006, 2.965, 11.858], [-8.037, 4.45, 11.948], [-2.088, 2.986, 11.975], [-0.007, 4.454, 11.964], [-4.033, 4.494, 12.021], [-6.029, 2.938, 12.194], [-9.989, 5.81, 12.74], [-1.962, 0.215, 12.592], [-6.113, 5.846, 12.678], [-10.109, 2.104, 14.242], [-0.216, 3.598, 14.461], [-3.797, 4.533, 14.706], [-5.37, 1.617, 15.102], [-2.395, 1.785, 14.957], [-8.351, 1.09, 15.74], [-11.622, 0.678, 15.669], [-9.741, 3.876, 16.103], [-6.766, 4.255, 15.448], [-9.865, 2.245, 18.652], [-8.195, -0.524, 18.448], [-0.745, 2.632, 17.697], [0.75, -0.508, 18.427], [-3.817, 2.883, 17.417], [-2.148, -0.082, 17.296], [-6.834, 2.492, 17.955], [-5.216, -0.102, 17.73], [-9.569, 0.52, 21.108], [-8.33, 3.338, 21.213], [-0.632, 1.018, 20.588], [0.598, 3.768, 21.123], [-3.594, 1.281, 19.984], [-2.22, 4.078, 19.976], [-6.575, 0.944, 20.6], [-5.337, 3.879, 20.296]]}, "structure_relaxed_in_r2scan": {"lattice_angstrom": [[0.0, 5.692, 0.0], [-12.035, 0.0, 0.0], [4.455, 1.173, 40.263]], "species": ["Mg", "Mg", "Mg", "Mg", "Mg", "Mg", "Mg", "Mg", "Mg", "P", "P", "Mg", "Mg", "Mg", "Mg", "Mg", "In", "P", "P", "Mg", "Mg", "P", "P", "P", "P", "Al", "Al", "Al", "In", "In", "In", "P", "P", "P", "Al", "P", "Al", "P", "Al", "P", "In", "In", "In", "P", "P", "P", "Al", "P", "Al", "P", "Al", "P", "In", "In", "In", "P", "P", "P", "Al", "P", "Al", "P", "Al", "P", "In", "In", "In", "P", "P", "P", "Al", "P", "Al", "P", "Al", "P", "P", "P", "P", "In", "In", "In", "Al", "Al", "Al", "P", "P", "P", "Mg", "P", "Mg", "P", "P", "Mg", "Mg", "Mg", "Mg", "P", "Mg", "Mg", "Mg", "In", "Mg", "Mg", "Mg", "Mg", "Mg", "Mg", "Mg", "Mg", "Mg", "Mg", "Mg", "Mg", "Mg", "Mg", "Mg", "Mg", "Mg", "Mg", "Mg", "Mg"], "cartesian_positions_angstrom": [[-7.894, 4.299, -17.641], [-10.931, 3.976, -17.016], [-3.259, 0.83, -16.561], [-9.457, 1.24, -17.1], [-2.049, 3.672, -16.284], [-5.184, 4.25, -16.192], [-6.306, 1.482, -17.139], [-0.238, 0.687, -15.829], [-7.85, 3.116, -14.885], [-2.114, 1.869, -14.298], [-9.946, 1.745, -14.287], [-11.963, 3.356, -14.232], [-4.583, 0.656, -13.952], [-7.638, 0.248, -14.449], [-1.82, 5.79, -12.572], [-10.15, 5.788, -12.456], [-5.957, 2.759, -12.374], [-4.061, 4.624, -12.068], [-7.923, 4.572, -12.153], [-2.231, 2.953, -11.94], [-9.787, 2.922, -11.931], [0.02, 4.253, -11.823], [-2.008, 1.26, -10.089], [-6.012, 1.426, -10.074], [-9.995, 1.246, -10.068], [-4.084, 5.723, -9.996], [-7.918, 5.704, -10.033], [0.006, 5.675, -9.892], [-2.028, 2.836, -8.043], [-9.989, 2.842, -8.034], [-6.017, 2.856, -8.014], [-4.018, 4.404, -8.012], [-8.006, 4.412, -8.028], [0.006, 4.346, -7.964], [-8.024, 0.0, -6.018], [-10.03, 1.294, -6.018], [-4.012, 0.0, -6.018], [-6.018, 1.294, -6.018], [-12.035, 0.0, -6.018], [-2.006, 1.294, -6.018], [-10.03, 2.846, -4.012], [-6.018, 2.846, -4.012], [-2.006, 2.846, -4.012], [-8.024, 4.398, -4.012], [-4.012, 4.398, -4.012], [-12.035, 4.398, -4.012], [-8.024, 0.0, -2.006], [-10.03, 1.294, -2.006], [-4.012, 0.0, -2.006], [-6.018, 1.294, -2.006], [-12.035, 0.0, -2.006], [-2.006, 1.294, -2.006], [-10.03, 2.846, 0.0], [-6.018, 2.846, 0.0], [-2.006, 2.846, 0.0], [-8.024, 4.398, 0.0], [-4.012, 4.398, 0.0], [-12.035, 4.398, 0.0], [-8.024, 0.0, 2.006], [-10.03, 1.294, 2.006], [-4.012, 0.0, 2.006], [-6.018, 1.294, 2.006], [-12.035, 0.0, 2.006], [-2.006, 1.294, 2.006], [-10.03, 2.846, 4.012], [-6.018, 2.846, 4.012], [-2.006, 2.846, 4.012], [-8.024, 4.398, 4.012], [-4.012, 4.398, 4.012], [-12.035, 4.398, 4.012], [-8.024, 0.0, 6.018], [-10.03, 1.294, 6.018], [-4.012, 0.0, 6.018], [-6.018, 1.294, 6.018], [-12.035, 0.0, 6.018], [-2.006, 1.294, 6.018], [-8.015, 4.378, 7.982], [0.006, 4.367, 7.981], [-4.021, 4.38, 7.993], [-10.015, 2.83, 8.034], [-2.007, 2.853, 8.025], [-6.026, 2.83, 8.052], [0.031, 5.691, 9.937], [-8.024, 5.672, 9.969], [-4.034, 5.721, 9.942], [-10.019, 1.261, 10.009], [-1.993, 1.279, 10.058], [-6.029, 1.325, 10.122], [-9.99, 2.848, 11.878], [-8.046, 4.434, 11.971], [-2.001, 2.986, 11.894], [0.061, 4.474, 11.982], [-3.991, 4.455, 11.941], [-6.011, 2.93, 12.154], [-9.918, 5.497, 13.323], [-1.944, 0.191, 12.556], [-6.075, 5.828, 12.62], [-10.13, 2.139, 14.3], [-0.238, 3.618, 14.477], [-3.911, 4.527, 14.644], [-5.458, 1.629, 15.041], [-2.444, 1.749, 14.907], [-8.446, 1.1, 15.88], [-11.631, 0.671, 15.738], [-9.841, 3.899, 16.202], [-6.954, 4.259, 15.234], [-9.817, 2.288, 18.811], [-8.248, -0.491, 18.569], [-0.746, 2.627, 17.758], [0.692, -0.473, 18.626], [-3.805, 2.874, 17.417], [-2.208, -0.105, 17.353], [-6.806, 2.573, 17.934], [-5.302, -0.126, 17.681], [-9.565, 0.607, 21.312], [-8.258, 3.431, 21.503], [-0.681, 0.993, 20.918], [0.612, 3.817, 21.421], [-3.626, 1.247, 19.966], [-2.171, 4.023, 20.087], [-6.576, 1.047, 20.666], [-5.282, 3.967, 20.4]]}}], "notes_on_the_results": {"notes": ["in cell 1 the two interfaces together are rich in the semiconductor's anions, as the search could choose among a face's endings and add atoms; a real contact with fewer to draw on could have another barrier", "in its cell the two crystals have mixed, so the interface isn't abrupt: the barrier there is that of the mixed layer found, and not of the contact's own crystal and face, and the interface energy includes the heat of that reaction, as far as this thin cell and short search let it go", "the search could add or remove atoms at the chemical potentials given, as if from a reservoir, and the interface energy includes what that gained; had the two crystals been their only source, with pure elements left over or the alloy's proportions shifted, the same cells would give −0.44 J/m², or less if those elements reacted in turn"]}, "run_times": ["structure search with the learned potential PET-MAD, 4 runs (122 to 181 atoms): 647 to 1,018 s each on 16 vCPUs (AMD EPYC).", "r²SCAN relaxation in our DFT code (122 atoms): 117 s on 16 vCPUs (AMD EPYC).", "r²SCAN single point in our DFT code (122 atoms): 355 s on 16 vCPUs (AMD EPYC)."]}